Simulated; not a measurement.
{"material": "amorphous SiO₂/largely crystalline HfO₂ with an oxide layer of 50% Al and 50% Be, at 3.6×10¹⁴ cations/cm²", "family": "thinner and thicker dipole layers between amorphous silica and largely crystalline hafnia", "design": {"dopant": "Be", "codopant": "Al", "share": 50, "cations": 4}, "added_cations_1e14_per_cm2": {"Al": 1.81, "Be": 1.81}, "method": "Learned potentials made this structure. NEP89 quenched the two films, and PET-MAD relaxed them, and then, with every mass set to 25 u, melted the middle of the stack at 5000 K, held it at 3200 K for 4.5 ps, cooled it to 1400 K in 9 ps and then to 100 K, and relaxed it. r²SCAN at 500 eV (PAW, Γ point, dipole correction) then relaxed it for up to 12 steps, towards 0.12 eV/Å. Atoms tagged 0 stayed where the potentials put them, and those tagged 2 moved as one body. The undoped stacks' and crystalline oxides' values were calculated beforehand in the DFT code, with the same PAW files. A threshold shift is the vacuum step of a blank, which is the same stack with a layer of HfO₂, less this stack's. The blank's layer has as many cations as this one. What HSE06 adds to the blank is taken from a blank with eight. No cell was tested for whether bonds still join the silica to the hafnia.", "check_against_measurements": "At this dose the method failed its check. With La, Al and Y, mean shifts from the blank were 0.165 V off, where predicting no shift gives 0.166, though the three came out in the measured order. From the stack with no layer, which wasn't the check's zero, they were 0.05 V off. The measured values were interpolated or scaled from other doses, and the other elements and quantities are unchecked at this one. Measured with Al alone, in other stacks: +40 mV for each 10¹⁴/cm² (Suarez-Segovia et al., IEEE Electron Device Letters), and +0.12 V for 0.56 nm of its oxide (Zheng et al., IEEE Transactions on Electron Devices, 2022). No measured shift was compared for Be.", "limits": "There is no silicon channel, gate metal or fixed charge, and the layer was put at the interface by hand. The potentials have no explicit long-range electrostatics. PET-MAD's energies favour large dipoles more than r²SCAN's do, so it probably exaggerates differences between layers. The slab's free faces can set its gap. The melt's height is fixed by an assumed volume for each oxide, which the added thickness mostly repeats.", "note": "This is one small glass. Its step scatters from glass to glass by 0.6 to 1.2 V, depending on the layer, so only the mean of many is a prediction. A state's shares are as the DFT code divides it among the atoms, and another division would give other shares.", "zero_of_the_shifts": "The blank only adds HfO₂ to HfO₂, which should shift nothing, yet its vacuum step lies 0.21 ± 0.05 V from that of the stack with no layer, for an unknown cause. So the zero of these shifts is unsure by about that much, and those from the blank were mostly more negative than the measured ones.", "threshold_shift_of_all_cells_V": {"mean": 0.135, "standard_error": 0.071, "cells": 126, "mean_from_the_stack_with_no_layer": 0.341}, "r2SCAN": {"vacuum_step_hafnia_less_silica_eV": -2.112, "slab_gap_eV": 4.215, "highest_filled_state_shares": {"O": 0.95, "Si": 0.02, "Hf": 0.02, "Al": 0.0, "Be": 0.01}, "lowest_empty_state_shares": {"O": 0.4, "Si": 0.0, "Hf": 0.59, "Al": 0.0, "Be": 0.01}, "threshold_shift_V": 1.125, "largest_force_left_eV_per_angstrom": 0.088, "dopants": {"Al": {"effective_coordination_number": 3.92, "oxygen_bond_angstrom": 1.777, "share_of_its_oxygens_on_Si": 0.62, "share_of_its_oxygens_on_Hf": 0.62}, "Be": {"effective_coordination_number": 2.97, "oxygen_bond_angstrom": 1.554, "share_of_its_oxygens_on_Si": 0.17, "share_of_its_oxygens_on_Hf": 0.83}}, "Si_O_Si_bridges": 42, "oxygens_on_one_Si": 12, "O_O_bonds": 0}, "structure_from_the_learned_potentials": {"cell_angstrom": [10.5, 10.5, 27.0], "elements": "O O O O O O Si O O O O Si O Si O O O O O O Si Si O O O Si O O Si Si O O Si O O O Si Si O O O Si O Si O Si O O O O O Si Si Si O O Si Si O Si O Si O Si O O O Si O O O Si O O O Hf O O O Hf Hf Hf O O O Hf Hf O O O O O O O O O O O Hf O O Hf O Hf O Hf O O Hf Hf O O Hf O O Hf Hf Hf O O O O O Hf Hf Hf O O O O O O Hf O O O Hf Hf O O Hf Hf O O O Al O Al Be Be O O O", "tags": "100011010110110101000100011010111101001101001011100110001101101100100010121122221211212212122221111112212112212121122112222121111212211211122212111111111", "positions_angstrom": [[8.702, 4.032, 14.03], [0.661, 9.747, 7.992], [6.392, 0.08, 5.728], [7.056, 6.276, 7.617], [8.749, 9.542, 13.041], [6.466, 4.701, 9.542], [3.548, 4.322, 8.239], [9.625, 9.148, 15.614], [1.014, 5.761, 5.369], [2.399, 8.048, 9.19], [6.03, 7.851, 13.202], [2.032, 4.522, 5.668], [5.142, 6.51, 11.238], [6.927, 9.747, 9.687], [0.21, 8.219, 5.874], [8.78, 2.147, 9.297], [8.786, 9.761, 6.717], [3.842, 5.297, 9.467], [6.623, 9.384, 8.142], [3.448, 2.837, 8.887], [7.683, 5.137, 8.548], [5.252, 8.025, 11.777], [4.848, 4.446, 7.27], [6.923, 8.059, 5.792], [3.56, 4.6, 5.016], [10.297, 6.13, 9.332], [2.184, 4.104, 12.145], [0.083, 6.417, 7.781], [1.888, 9.617, 9.066], [8.781, 2.547, 7.742], [8.562, 9.958, 9.883], [7.591, 2.985, 16.158], [1.498, 7.913, 10.598], [3.933, 8.913, 12.11], [0.452, 0.403, 5.614], [8.939, 1.39, 11.767], [10.4, 6.648, 6.171], [6.131, 1.59, 6.295], [0.882, 5.051, 9.92], [10.236, 5.182, 12.159], [1.228, 3.154, 5.219], [7.642, 2.896, 14.51], [7.602, 1.926, 6.854], [0.953, 1.858, 6.18], [10.491, 7.489, 10.174], [5.069, 4.354, 5.663], [8.772, 5.712, 9.58], [6.177, 8.74, 10.66], [4.955, 3.898, 11.457], [2.431, 1.623, 6.79], [10.278, 2.245, 7.235], [9.124, 0.585, 13.164], [8.297, 1.024, 10.338], [3.51, 1.493, 7.982], [5.62, 2.829, 5.343], [5.017, 1.381, 7.448], [5.665, 8.381, 14.686], [5.155, 5.117, 10.428], [8.871, 6.285, 5.684], [1.23, 5.229, 11.517], [1.408, 9.582, 10.678], [7.275, 6.494, 6.026], [8.752, 6.705, 13.816], [9.61, 5.361, 13.629], [2.263, 4.556, 7.28], [8.531, 4.134, 7.61], [6.655, 0.818, 10.187], [10.399, 9.663, 6.547], [6.222, 5.468, 5.271], [3.064, 0.186, 8.791], [1.927, 6.749, 11.658], [7.186, 9.444, 6.607], [4.871, 9.816, 14.547], [4.083, 10.237, 21.971], [0.875, 9.318, 17.466], [9.606, 8.264, 17.732], [9.319, 2.59, 19.97], [7.579, 7.796, 21.926], [7.585, 10.239, 21.974], [5.83, 3.838, 21.554], [5.958, 2.589, 17.816], [7.582, 1.179, 20.449], [9.534, 1.073, 16.512], [4.105, 1.475, 18.269], [4.08, 2.544, 21.921], [0.682, 0.084, 15.598], [4.085, 6.424, 20.448], [9.332, 0.06, 20.16], [0.405, 5.398, 14.595], [4.079, 4.987, 21.979], [7.957, 9.289, 17.832], [2.325, 2.584, 19.968], [0.585, 4.984, 21.983], [9.327, 7.838, 19.968], [5.834, 0.061, 20.156], [7.486, 3.908, 18.395], [6.173, 3.242, 13.931], [6.185, 5.238, 15.821], [2.479, 2.704, 17.859], [7.174, 6.62, 18.272], [9.766, 4.278, 17.074], [5.834, 9.089, 21.546], [5.828, 2.587, 19.966], [4.039, 5.618, 16.343], [7.58, 4.988, 21.983], [9.236, 2.554, 17.875], [4.071, 4.563, 14.53], [0.575, 2.542, 21.924], [9.329, 3.838, 21.558], [3.946, 0.242, 16.217], [5.834, 5.308, 20.164], [2.26, 1.421, 16.318], [7.582, 6.427, 20.454], [4.272, 6.707, 18.265], [3.827, 9.37, 17.514], [2.336, 9.086, 21.546], [0.586, 6.421, 20.451], [7.744, 0.087, 16.425], [8.016, 1.32, 14.208], [2.341, 7.833, 19.962], [7.574, 2.545, 21.926], [4.089, 7.794, 21.919], [9.333, 5.311, 20.171], [2.429, 8.065, 17.892], [4.082, 1.175, 20.446], [0.637, 5.656, 16.49], [0.643, 6.79, 18.342], [7.603, 1.297, 18.301], [0.631, 1.947, 18.381], [0.59, 7.792, 21.918], [5.852, 0.978, 16.406], [2.333, 5.306, 20.161], [9.333, 9.09, 21.551], [2.142, 4.409, 16.907], [9.246, 6.707, 16.562], [0.583, 10.233, 21.977], [7.821, 5.234, 16.952], [3.814, 3.295, 12.886], [4.49, 3.892, 17.444], [2.33, 0.058, 20.157], [0.581, 1.174, 20.451], [2.331, 3.837, 21.554], [2.42, 9.931, 14.758], [5.834, 7.836, 19.962], [4.854, 7.375, 15.603], [3.536, 10.13, 13.321], [3.621, 1.362, 13.076], [8.633, 8.356, 14.303], [5.617, 4.446, 14.651], [5.775, 7.241, 18.491], [0.061, 0.797, 13.869], [2.342, 6.877, 16.302], [7.14, 8.842, 15.256]]}, "structure_after_r2SCAN": {"cell_angstrom": [10.5, 10.5, 27.0], "elements": "O O O O O O Si O O O O Si O Si O O O O O O Si Si O O O Si O O Si Si O O Si O O O Si Si O O O Si O Si O Si O O O O O Si Si Si O O Si Si O Si O Si O Si O O O Si O O O Si O O O Hf O O O Hf Hf Hf O O O Hf Hf O O O O O O O O O O O Hf O O Hf O Hf O Hf O O Hf Hf O O Hf O O Hf Hf Hf O O O O O Hf Hf Hf O O O O O O Hf O O O Hf Hf O O Hf Hf O O O Al O Al Be Be O O O", "tags": "100011010110110101000100011010111101001101001011100110001101101100100010121122221211212212122221111112212112212121122112222121111212211211122212111111111", "positions_angstrom": [[8.958, 4.012, 14.082], [0.661, 9.747, 7.992], [6.392, 0.08, 5.728], [7.056, 6.276, 7.617], [8.976, 9.504, 13.048], [6.479, 4.688, 9.536], [3.548, 4.322, 8.239], [9.886, 9.189, 15.612], [1.014, 5.761, 5.369], [2.395, 8.044, 9.154], [6.261, 7.851, 13.169], [2.032, 4.522, 5.668], [5.184, 6.466, 11.294], [7.018, 9.696, 9.675], [0.21, 8.219, 5.874], [8.77, 2.139, 9.297], [8.786, 9.761, 6.717], [3.864, 5.284, 9.485], [6.623, 9.384, 8.142], [3.448, 2.837, 8.887], [7.683, 5.137, 8.548], [5.416, 7.988, 11.774], [4.848, 4.446, 7.27], [6.923, 8.059, 5.792], [3.56, 4.6, 5.016], [10.314, 6.113, 9.331], [2.312, 4.145, 12.146], [0.083, 6.417, 7.781], [1.894, 9.616, 9.049], [8.781, 2.547, 7.742], [8.653, 9.938, 9.808], [7.87, 2.94, 16.166], [1.512, 7.911, 10.565], [4.141, 8.935, 12.111], [0.452, 0.403, 5.614], [9.096, 1.326, 11.736], [10.4, 6.648, 6.171], [6.131, 1.59, 6.295], [0.941, 5.061, 9.907], [10.362, 5.178, 12.166], [1.228, 3.154, 5.219], [7.891, 2.868, 14.52], [7.602, 1.926, 6.854], [0.953, 1.858, 6.18], [10.501, 7.468, 10.185], [5.069, 4.354, 5.663], [8.79, 5.692, 9.581], [6.353, 8.606, 10.616], [5.04, 3.868, 11.465], [2.431, 1.623, 6.79], [10.278, 2.245, 7.235], [9.357, 0.546, 13.136], [8.375, 0.979, 10.334], [3.51, 1.493, 7.982], [5.62, 2.829, 5.343], [5.017, 1.381, 7.448], [5.934, 8.386, 14.655], [5.186, 5.1, 10.435], [8.871, 6.285, 5.684], [1.339, 5.246, 11.492], [1.431, 9.571, 10.665], [7.275, 6.494, 6.026], [8.958, 6.679, 13.904], [9.828, 5.35, 13.666], [2.263, 4.556, 7.28], [8.531, 4.134, 7.61], [6.734, 0.729, 10.272], [10.399, 9.663, 6.547], [6.222, 5.468, 5.271], [3.064, 0.186, 8.791], [1.991, 6.781, 11.634], [7.186, 9.444, 6.607], [5.147, 9.826, 14.524], [4.442, 10.285, 21.963], [1.19, 9.333, 17.438], [9.922, 8.29, 17.743], [9.678, 2.638, 19.962], [7.938, 7.844, 21.918], [7.944, 10.287, 21.966], [6.189, 3.886, 21.546], [6.287, 2.599, 17.802], [7.941, 1.227, 20.441], [9.866, 1.111, 16.498], [4.445, 1.49, 18.27], [4.44, 2.592, 21.913], [0.971, 0.105, 15.567], [4.444, 6.472, 20.44], [9.691, 0.108, 20.152], [0.657, 5.404, 14.589], [4.438, 5.035, 21.971], [8.29, 9.33, 17.839], [2.684, 2.632, 19.96], [0.944, 5.032, 21.975], [9.686, 7.886, 19.96], [6.193, 0.109, 20.148], [7.812, 3.951, 18.365], [6.435, 3.217, 13.937], [6.466, 5.198, 15.825], [2.823, 2.716, 17.844], [7.522, 6.654, 18.256], [10.066, 4.303, 17.044], [6.194, 9.137, 21.538], [6.187, 2.635, 19.958], [4.344, 5.624, 16.344], [7.939, 5.036, 21.975], [9.579, 2.582, 17.864], [4.327, 4.561, 14.536], [0.934, 2.59, 21.916], [9.688, 3.886, 21.55], [4.258, 0.27, 16.186], [6.193, 5.356, 20.156], [2.569, 1.442, 16.304], [7.941, 6.475, 20.446], [4.629, 6.737, 18.256], [4.138, 9.393, 17.47], [2.695, 9.134, 21.538], [0.945, 6.469, 20.443], [8.069, 0.11, 16.416], [8.29, 1.295, 14.215], [2.7, 7.881, 19.954], [7.934, 2.593, 21.918], [4.448, 7.842, 21.911], [9.692, 5.359, 20.163], [2.748, 8.091, 17.87], [4.441, 1.223, 20.438], [0.952, 5.676, 16.476], [0.985, 6.815, 18.339], [7.947, 1.338, 18.301], [0.97, 1.964, 18.383], [0.95, 7.84, 21.91], [6.17, 0.963, 16.412], [2.693, 5.354, 20.153], [9.692, 9.138, 21.543], [2.444, 4.42, 16.902], [9.578, 6.744, 16.572], [0.942, 10.281, 21.969], [8.133, 5.26, 16.924], [3.923, 3.323, 12.918], [4.782, 3.874, 17.438], [2.689, 0.106, 20.149], [0.94, 1.222, 20.443], [2.69, 3.885, 21.546], [2.694, 9.909, 14.766], [6.194, 7.884, 19.954], [5.14, 7.361, 15.564], [3.781, 10.14, 13.33], [3.806, 1.385, 13.162], [8.884, 8.349, 14.333], [5.875, 4.425, 14.64], [6.129, 7.276, 18.492], [0.309, 0.754, 13.819], [2.656, 6.888, 16.295], [7.397, 8.84, 15.262]]}, "run_times": ["melt and quench of 2 cells with the learned potential PET-MAD, 64 runs (153 atoms): 2,022 to 5,559 s each on 4 vCPUs (AMD EPYC, Intel Xeon).", "r²SCAN relaxation, 128 runs (153 atoms): 87 to 717 s each on 16 vCPUs (AMD EPYC, Intel Xeon).", "HSE06 single point, 4 runs (153 atoms): 352 to 826 s each on 16 vCPUs (AMD EPYC, Intel Xeon)."]}